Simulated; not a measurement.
{"material": "amorphous Zr₅₃La₂₆Ti₁₂Si₉ oxide", "nominal_atomic_percent": {"La": 9.06, "O": 65.16, "Si": 3.14, "Ti": 4.18, "Zr": 18.47}, "how_its_cells_were_made": "The learned potential PET-MAD-S 1.6 cooled 6 melts of about 100 atoms (starting temperature 3800 to 4400 K) at 83 to 98 K/ps, with its pressure corrected to DFT's, to 45% of their starting temperature, and then to 300 K in a few ps. VASP, in r²SCAN+rVV10 without spin, then relaxed each glass's atoms and volume at 0 K. Springs kept the hot anions from pairing. So fast a quench leaves more disorder than a real glass has, and the composition may really crystallise or unmix.", "cell": "Number 1 of 6. One cell's values scatter about the glass's.", "atoms_in_the_cell": {"La": 10, "O": 67, "Si": 3, "Ti": 4, "Zr": 19}, "structure": {"method": "A learned potential's quench, last relaxed in r²SCAN+rVV10 by our DFT code.", "cubic_cell_side_angstrom": 11.162, "positions_angstrom": {"La": [[6.54, 10.67, 0.17], [9.59, 6.09, 7.48], [10.45, 9.02, 2.42], [9.06, 1.05, 5.13], [3.41, 2.63, 6.57], [5.1, 0.72, 3.69], [4.38, 7.56, 10.76], [3.09, 4.29, 3.13], [1.06, 8.45, 9.96], [3.28, 8.3, 3.28]], "O": [[7.29, 2.31, 3.86], [0.18, 6.53, 0.51], [0.61, 7.35, 6.66], [5.94, 1.29, 5.8], [3.34, 2.46, 10.71], [7.12, 7.82, 3.76], [0.73, 3.74, 9.86], [10.73, 2.31, 6.26], [6.04, 8.47, 6.24], [9.89, 5.2, 5.18], [5.76, 6.84, 1.24], [2.64, 10.6, 2.46], [6.89, 5.15, 4.21], [3.78, 0.32, 7.41], [10.32, 3.88, 1.51], [8.81, 10.79, 10.17], [7.86, 6.76, 5.92], [9.63, 6.84, 2.33], [1.62, 10.99, 10.19], [6.52, 8.51, 10.36], [9.75, 8.04, 4.76], [1.09, 3.21, 3.41], [10.83, 0.77, 8.77], [2.51, 5.2, 0.73], [7.05, 1.99, 0.99], [7.99, 4.95, 1.97], [8.16, 9.55, 1.9], [1.05, 8.99, 4.24], [2.04, 6.39, 9.16], [2.34, 7.87, 0.94], [8.53, 8.62, 7.77], [4.64, 1.25, 1.4], [11.16, 9.45, 8.21], [9.8, 2.8, 3.78], [1.24, 10.54, 6.23], [2.94, 1.5, 4.51], [7.49, 10.28, 4.32], [5.75, 2.98, 7.56], [5.2, 4.07, 1.77], [4.65, 6.25, 3.56], [5.6, 5.11, 6.46], [10.9, 9.85, 0.4], [1.0, 1.38, 1.08], [5.78, 1.22, 9.82], [8.01, 0.58, 7.4], [5.58, 9.71, 2.56], [2.73, 9.18, 8.29], [0.0, 0.47, 3.63], [3.39, 4.52, 8.04], [5.77, 9.97, 8.13], [1.73, 2.01, 7.97], [9.61, 1.3, 1.54], [4.74, 3.33, 4.52], [9.52, 2.48, 10.13], [2.19, 4.6, 5.45], [1.68, 6.34, 2.89], [9.75, 10.14, 6.06], [4.72, 4.71, 10.31], [7.0, 3.69, 9.91], [4.94, 6.98, 8.53], [3.62, 7.3, 6.01], [3.74, 9.98, 4.95], [7.38, 6.08, 8.52], [9.05, 3.88, 8.13], [0.4, 4.66, 7.25], [4.11, 10.0, 11.14], [9.14, 5.15, 10.43]], "Si": [[8.6, 3.75, 9.72], [1.61, 6.43, 1.29], [7.06, 9.3, 3.03]], "Ti": [[6.07, 5.52, 2.32], [0.0, 2.02, 2.5], [0.16, 8.95, 5.92], [9.77, 5.44, 0.97]], "Zr": [[9.37, 10.52, 8.31], [5.72, 4.89, 8.55], [0.18, 3.85, 5.19], [8.33, 2.86, 2.17], [2.99, 0.35, 0.6], [6.35, 3.37, 5.45], [2.24, 6.03, 7.11], [10.99, 2.86, 8.37], [2.6, 4.27, 10.0], [4.13, 9.37, 6.89], [1.74, 11.15, 8.18], [6.68, 8.01, 8.52], [8.1, 8.83, 5.71], [10.59, 0.6, 10.97], [5.66, 6.66, 5.32], [8.69, 6.22, 4.0], [1.85, 11.06, 4.32], [6.0, 0.82, 7.86], [5.37, 2.79, 0.01]]}}, "density": {"method": "The volume that VASP's r²SCAN+rVV10 gave after the learned potential's quench.", "known_error": "It was 4% from the measured density (root mean square) in 45 oxide glasses and dense films.", "g_per_cm3": 5.34}, "thermal_conductivity": {"method": "Calculated by the harmonic theory of Allen and Feldman, in r²SCAN+rVV10 without spin, by our plane-wave PAW DFT code. That relaxed the cell's atoms again at its volume, to 0.003 eV/Å, and found its force constants by perturbation theory, at 500 eV and Γ. They were interpolated to 4×4×4 wavevectors, with the long-ranged forces of the Born charges. A mode's diffusivity sums its couplings to the others by the heat flux, and we gave that sum's delta function a Gaussian's standard deviation of 1 meV, which is four spacings of the lower half of the modes. The modes have Bose–Einstein statistics, and the structure is frozen at every temperature. Anharmonicity, the long free paths of sound waves, any electrons' heat and a film's interfaces are left out.", "known_error": "It usually reads low, and it failed its check on films. For about 55 bulk oxide glasses at room temperature, it gave a median 0.8 of the measured value, and 0.65 to 1.1 for eight in ten. About a quarter of those were measured as diffusivities, which we multiplied by our own heat capacities. For 19 oxide and nitride films the median was 0.8 too, but that range was 0.5 to 1.6, and it predicted the changes between one laboratory's films no better than assuming none. In–Zn and In–Ga–Zn oxides read 0.45 to 0.75, and no oxide of Hf or Zr could be checked. Other temperatures are nearly unchecked, and the cold values can be much lower still, as Si₃N₄'s was at 100 K.", "at_300_k_w_per_m_k": 0.863, "along_x_y_and_z_at_300_k_w_per_m_k": [0.855, 0.851, 0.884], "by_temperature_w_per_m_k": {"100 K": 0.434, "150 K": 0.605, "200 K": 0.724, "250 K": 0.806, "300 K": 0.863, "400 K": 0.933, "500 K": 0.971, "600 K": 0.993}}, "dielectric_response": {"method": "Perturbation theory in r²SCAN+rVV10 by our DFT code, on a shifted 2×2×2 mesh, with the ions' part from the harmonic modes at Γ. One soft mode can dominate that part in a cell.", "known_error": "These weren't themselves checked against measurements. In 356 oxide cells both constants were a median 2% above those of a method in VASP, whose static constant erred by about 25% against measured oxides. That one was 1.6 to 1.8 times too high for five of nine films with much La or Zr, and only 0.4 to 0.6 of the four highest measured constants, those of Nb₂O₅, SrTa₂O₆, LaLuO₃ and a bismuth borate.", "electronic_dielectric_constant": 4.36, "static_dielectric_constant": 23.6, "mean_born_charges_e": {"La": 4.32, "O": -2.48, "Si": 3.27, "Ti": 4.56, "Zr": 4.98}}, "run_times": ["r²SCAN+rVV10 relaxation, perturbation theory with a field and Allen–Feldman sums in our DFT code (103 atoms): 709 s on 16 vCPUs (AMD EPYC)."]}